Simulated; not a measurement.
{"formula": "BiSbF8", "space_group": "P2_1/m", "property": "relaxed structure and formation energy", "method": {"name": "r²SCAN+rVV10", "program": "dft", "known_error": "On layered crystals in our tests, it missed measured formation enthalpies by 0.08 eV per atom and volumes by 1.9% on average; but in 131 F-rich crystals, r²SCAN+rVV10, mostly without a U, made every volume smaller than the measured one, by 6% on average. Its competing phases and elements may have used any of our builds. Put on one zero, their energies agreed within 0.13 meV per atom in nine of ten, but about one magnetic run in fifty ended in another state."}, "notes": ["The values with spin–orbit coupling rest on a further run, with no atom moved. All the others leave it out. In our tests on four compounds of Pb, formation energies lay 0.12 eV per atom below measured enthalpies on average without the coupling, and 0.03 below with it.", "The hull is built from a list of measured and predicted phases of these elements, in the same method. Most of those were relaxed by a learned potential and then loosely by DFT, which in a few left the potential's cell as it was.", "Without spin–orbit coupling, which lowers free atoms of Tl, Pb, Bi and Po, the cohesive energy is too high.", "A label such as F1 counts that element's sites, in the structure's order.", "The formation energy is relative to rhombohedral Bi, rhombohedral Sb and F₂ molecules.", "Without spin–orbit coupling, the gap in r²SCAN+rVV10 of a compound of Pb, Bi or Po can be far wider than the real one, as it is in PbTe and Bi₂Te₃.", "With spin–orbit coupling a gap in r²SCAN+rVV10 is usually too narrow, so it needn't be nearer the real one than the gap without."], "caution": "Some of these results are doubtful; see the notes after them.", "structure": {"cell": {"a": 6.265, "b": 6.631, "c": 7.128, "beta": 105.08}, "sites": [["Bi", "2e", 0.0764, 0.25, 0.4198], ["Sb", "2e", 0.6902, 0.25, 0.8118], ["F", "2e", -0.0454, 0.25, 0.7208], ["F", "2e", 0.446, 0.25, -0.0863], ["F", "2e", 0.506, 0.25, 0.5545], ["F", "2e", 0.8831, 0.25, 0.0679], ["F", "4f", 0.1954, 0.5309, 0.6088], ["F", "4f", 0.2868, 0.4659, 0.1986]], "relaxed_in": "r²SCAN+rVV10", "before_relaxation": {"source": "a guess, made by putting other elements into another crystal's structure, and relaxing or resizing it with learned potentials", "space_group": "P2_1/m", "cell": {"a": 5.566, "b": 7.724, "c": 7.138, "beta": 96.39}, "sites": [["Bi", "2e", 0.0724, 0.25, 0.4017], ["Sb", "2e", 0.7126, 0.25, 0.8461], ["F", "2e", 0.0014, 0.25, 0.7146], ["F", "2e", 0.464, 0.25, 0.0004], ["F", "2e", 0.495, 0.25, 0.6225], ["F", "2e", 0.9409, 0.25, 0.0693], ["F", "4f", 0.1949, 0.5641, 0.6013], ["F", "4f", 0.2619, 0.5069, 0.1687]]}}, "values": {"formation_energy_eV_per_atom": -2.558, "energy_above_hull_meV_per_atom": 0, "cohesive_energy_eV_per_atom": 3.8, "band_gap_eV": 4.26, "gap_is_direct": false, "least_direct_gap_eV": 4.35, "density_g_per_cm3": 5.61, "volume_Å3_per_atom": 14.3, "magnetic_order": "none", "formation_energy_with_spin_orbit_eV_per_atom": -2.494, "band_gap_with_spin_orbit_eV": 4.05, "least_direct_gap_with_spin_orbit_eV": 4.14, "dimensions_of_bonding": 2, "is_polar": false, "nearest_neighbours_Å": {"Sb–F": 1.86, "Bi–F": 2.21}, "neighbours": {"Bi": "9 F at 2.21 to 2.71 Å", "Sb": "6 F at 1.86 to 1.93 Å [SbF₆ octahedron, angles 85 to 95°]", "F1, F3, F4 and F6": "1 Sb at 1.89 to 1.93 Å and 1 Bi at 2.46 to 2.71 Å (Sb–F–Bi 127 to 170°)", "F2": "1 Sb at 1.86 Å", "F5": "2 Bi at 2.21 and 2.31 Å (111° apart)"}, "shortest_distances_of_other_pairs_Å": {"Bi–Bi": 3.71}, "lowest_mixture_of_other_formulas": [{"formula": "SbF5", "space_group": "I4/m", "share_of_atoms": 0.6, "formation_energy_eV_per_atom": -2.438, "structure_is_by_analogy": true}, {"formula": "BiF3", "space_group": "Pnma", "share_of_atoms": 0.4, "formation_energy_eV_per_atom": -2.671, "structure_is_from": "the Materials Project"}], "energy_above_that_mixture_meV_per_atom": -27}, "notes_on_the_results": {"notes": ["DFT reaches this structure both by itself and after a learned potential has taken the relaxation's first steps. No distortion of lower symmetry was looked for, except any that an order of spins or orbitals brings, so the crystal may be unstable against one.", "The crystal's relaxation moved far from the starting structure.", "Through its 9 F, Bi shares edges with 2 Bi, and corners with 5 Sb. Through its 6 F, Sb shares corners with 5 Bi.", "The strongest bonds, judged by their lengths, form layers, and the shortest contact between those is Bi–F at 2.61 Å.", "An estimate puts this formula's other structure higher. It rests on a stored DFT result in the DFT code's r²SCAN+D4, shifted by a fit to the scale of the DFT code's r²SCAN+rVV10. Only the shift depends on a structure that a learned potential relaxed.", "No moments survive from a start with parallel spins.", "The band gap is indirect, from Γ to the zone-boundary point k = (0, 0, 0.5). The least direct gap lies at the zone-boundary point k = (0, 0, 0.5). Here k is in the reciprocal axes of the conventional cell."]}, "run_times": {"relaxation_and_ground_state": ["The learned potential PET-MAD, first guess at the structure, which DFT may not use (20 atoms): 19 s on 4 vCPUs (AMD EPYC).", "r²SCAN+rVV10 single point, 2 runs (20 atoms, 36 k-points, spin-polarised): 9 to 11 s each on 16 vCPUs (AMD EPYC).", "r²SCAN+rVV10 single point (20 atoms, 24 k-points): 13 s on 4 vCPUs (AMD EPYC).", "r²SCAN+rVV10 relaxation, 4 runs (20 atoms): from 7 s (24 k-points, 4 steps) to 18 s (36 k-points, 9 steps) on 16 vCPUs (AMD EPYC), summing to 49 s.", "r²SCAN+rVV10 single point with band energies, 2 runs (20 atoms, 36 k-points): 7 s (bands at 21 k-points) and 14 s (bands at 99 k-points) on 16 vCPUs (AMD EPYC).", "r²SCAN+rVV10+SOC single point with band energies, 2 runs (20 atoms, 24 k-points): 15 s (bands at 13 k-points) and 18 s (with a search for the band edges over many further k-points) on 16 vCPUs (AMD EPYC).", "Together these used 35 vCPU-minutes."]}}